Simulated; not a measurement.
{"formula": "V2CoPt", "space_group": "P4/mmm", "property": "magnetocrystalline anisotropy and orbital moments", "method": {"name": "r²SCAN with spin–orbit coupling, in the projected form, by second variation, summed by tetrahedra", "program": "dft", "known_error": "On 20 ferromagnetic metals in our tests, given their measured structures and orders, it had the measured easy direction for 16 and the anisotropy constant within a factor of two for 10, but another order can reverse its sign. r²SCAN has no unique form for spins that can tilt. On 60 random magnets with small cells, in the DFT code but with smearing, older PAW data and coarser k-meshes, the spin–orbit part in its multicollinear form, which we trust less, differed from the projected form's by a median of 21%, and had the other sign for 6. In the projected form, second variation came within 10% of self-consistent runs for 56 of the 58 of those that had both."}, "notes": ["The anisotropy is for 0 K, and includes the dipolar energy. We haven't tested the orbital moments against measurements.", "The remaining notes are on the crystal's structure and ground state.", "r²SCAN puts the magnetic metals Cr, Fe and Co too low in energy beside many of their compounds, so one that has been made can seem unstable, most of all where that element is among its competing phases.", "r²SCAN can give a metal moments that are too large, or that the real one lacks, and can choose the wrong order."], "caution": "Some of these results are doubtful; see the notes after them.", "structure": {"cell": {"a": 2.678, "c": 7.264}, "sites": [["V", "2g", 0, 0, 0.2299], ["Co", "1c", 0.5, 0.5, 0], ["Pt", "1d", 0.5, 0.5, 0.5]], "relaxed_in": "r²SCAN", "starting_structure": "a calculated one from the Alexandria database"}, "values": {"anisotropy_constant_MJ_per_m3": 0.032, "anisotropy_energy_meV_per_magnetic_atom": 0.0034, "easy_axis": "[110]", "hard_axis": "[1 −1 0]", "direction_is_clear_of_the_k_point_error": false, "orbital_moments_μB": {"spins along [110]": {"V": -0.001, "Co": 0.044, "Pt": 0.012}, "spins along c": {"V": -0.006, "Co": 0.056, "Pt": 0.004}}}, "ground_state": {"method": "r²SCAN", "program": "dft", "energy_above_hull_meV_per_atom": 78, "magnetic_order": "antiferromagnetic", "kind_of_order_is_decided_in_this_method": false}, "notes_on_the_results": {"notes": ["In the calculated order, spins are opposed in half of the Co–V pairs at 2.52 Å and in all of the Co–Co pairs at 2.68 Å. The real crystal's pattern can be another.", "Spin–orbit coupling is added to the collinear state by second variation. In r²SCAN the spin moments within atomic spheres are V ±0.63, Co ±1.36, Pt ±0.04 μB. The magnetic atoms are taken to be those of V and Co.", "The easiest direction comes out as [110]. Spins along c cost 0.0034 meV per magnetic atom more, and along [1 −1 0], the hardest, 0.0149. The barrier between the first two is K = 0.0316 MJ/m³, to within about 0.0327 from the k-points and how they are summed. K is too near its error, so which direction is easier isn't settled. The order has less symmetry than the crystal, and these directions are for one of its domains.", "In meV per magnetic atom, the energy along c less that along [110] is made of −0.0022 from spin–orbit coupling in second variation with smearing, +0.0061 from removing the smearing and −0.0005 from the dipolar fields between the atoms (without a sample's shape). Half the change in each element's spin–orbit energy is V +0.0084, Co −0.0683, Pt +0.0662. That splits what two elements cause together equally between them, and would add up to the first part if second order were exact. The shares leave out what removing the smearing adds, so they are at best a rough guide to which element causes the anisotropy.", "Orbital moments are means over a site's atoms, projected on orthogonalised (Löwdin) atomic orbitals, in second variation, and positive where parallel to the atom's spin.", "The elements' parts nearly cancel, so second variation may be far off a self-consistent result.", "The dipolar part is summed over the spin density of the run without spin–orbit coupling. It leaves out each atom's field on itself, taking an atom to be all the points that lie nearest to it. With touching spheres as the atoms, it would be −0.0001 meV per magnetic atom, in place of −0.0005.", "In its projected form, r²SCAN sees the spin density only along the direction that is being tested, so a tilt of the spins away from that direction has no exchange field.", "By the DFT code's own check, second variation's spin–orbit part may be off even in sign, through terms of higher order in the coupling or too coarse a k-mesh.", "The finest k-mesh has 13,230 points. The directions' energies are summed on it by tetrahedra, which have no smearing but converge more slowly with the k-mesh. The density, the spin and orbital moments and the elements' shares have a Gaussian smearing of 0.1 eV. The PAW data and the cutoff, of 627 eV, are the defaults of the DFT code.", "The remaining notes are on the crystal's structure and ground state.", "In its magnetic order, a distortion strains the crystal by up to 0.4%, which is averaged out in the structure that is given."]}, "run_times": {"this_property": ["r²SCAN single point (8 atoms, 490 k-points, spin-polarised): 16 s on 4 vCPUs (Intel Xeon).", "NumPy and SciPy, dipolar sum over the spin density: 2 s on 4 vCPUs (Intel Xeon).", "r²SCAN single point with force-theorem magnetic anisotropy, continued from the converged state, 2 runs (8 atoms, 490 k-points, spin-polarised): 4.0 min (3,920-point k-mesh for the non-self-consistent bands) and 10 min (13,230-point k-mesh for the non-self-consistent bands) on 4 vCPUs (Intel Xeon).", "Together these used 58 vCPU-minutes."]}}